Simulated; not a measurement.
{"formula": "Ba3Si2As4", "space_group": "C2/c", "property": "band gap", "method": {"name": "HSE06, without phonons or spin–orbit coupling, but for the values that name the coupling", "program": "dft", "known_error": "In our tests on 150 semiconductors to which it gave 1 to 4 eV, HSE06 missed the measured gap by 0.3 eV on average, and was up to about 1 eV too narrow in ionic ones."}, "notes": ["HSE06's band edges were sought on its k-mesh, at points where the ground state's bands lie at or near their edges, and where its own levels pointed to a narrower gap. So a place that symmetry doesn't fix is usually taken from those bands, and is only rough.", "Coordinates of k are in the reciprocal axes of the conventional cell."], "values": {"band_gap_eV": 1.32, "gap_type": "indirect", "valence_top_at": "near k = (0.33, 0, −0.49)", "conduction_bottom_at": "Γ", "least_direct_gap_eV": 1.4, "least_direct_gap_at": "Γ", "band_gap_with_spin_orbit_eV": 1.31}, "structure": {"cell": {"a": 9.566, "b": 17.481, "c": 7.718, "beta": 122.58}, "sites": [["Ba", "4e", 0, 0.0565, 0.25], ["Ba", "4e", 0, 0.5659, 0.25], ["Ba", "4e", 0, 0.8097, 0.25], ["Si", "8f", 0.148, 0.3186, 0.3435], ["As", "8f", 0.2394, 0.4276, 0.2545], ["As", "8f", 0.2455, 0.198, 0.2945]], "relaxed_in": "r²SCAN+rVV10", "starting_structure": "a measured one from the Crystallography Open Database"}, "ground_state": {"method": "r²SCAN+rVV10", "program": "dft", "energy_above_hull_meV_per_atom": 0, "band_gap_eV": 0.99, "magnetic_order": "none"}, "notes_on_the_results": {"notes": ["The gap with spin–orbit coupling is HSE06's, less the 0.01 eV that the coupling takes from the gap in r²SCAN on this structure."]}, "run_times": {"this_property": ["HSE06 single point with band energies (18 atoms, 36 k-points, bands at 4 k-points): 40 s on 32 vCPUs (AMD EPYC).", "r²SCAN single point (18 atoms, 3×3×3 k-mesh): 14 s on 4 vCPUs (AMD EPYC).", "r²SCAN single point (18 atoms, 80 k-points): 10 s on 16 vCPUs (AMD EPYC).", "r²SCAN single point with band energies, 4 runs (18 atoms, 3×3×3 k-mesh): from 8 s (bands at 15 k-points) to 19 s (bands at 71 k-points) on 16 vCPUs (AMD EPYC), summing to 46 s.", "r²SCAN+SOC single point with band energies (18 atoms, 3×3×3 k-mesh, with a search for the band edges over many further k-points): 27 s on 16 vCPUs (AMD EPYC).", "Together these used 44 vCPU-minutes.", "Of these, the runs added for a study of the band edges with spin–orbit coupling (methods run: r²SCAN, r²SCAN+SOC) used 23 vCPU-minutes.", "A calculation may also rest on runs that weren't added for it."]}}